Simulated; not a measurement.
{"formula": "SrRhPdSi2", "space_group": "I-4m2", "property": "optical response and colour of a metal", "method": {"name": "r²SCAN", "program": "dft", "known_error": "In our tests on 21 metals, its reflectance near 633 nm missed the measured one by 4 percentage points in the median, but by 19 to 28 in copper, TiN and AuAl₂, and in an earlier test by 38 in VN."}, "notes": ["The spectrum is that of independent particles, without local fields or spin–orbit coupling. The free electrons' damping isn't calculated, but taken as 0.1 eV. The transitions between bands are smeared by 0.1 eV, and their lifetimes, which would smooth peaks and dips, are left out.", "A reflectance is a flat surface's at normal incidence, and the colour is that of its mirror reflection in daylight. They and ε are means over polarisations. The film is free-standing and has that mean ε, and the sunlight is AM1.5G. The sphere is far smaller than the wavelength, and a value for a range is a mean over photon energy. The dip is the lowest clear local minimum from 390 to 750 nm, and its place is only rough.", "The lowest plasmon is taken as the first energy at which ε₁ rises through zero with an ε₂ under 2, or under 5 if that zero is sharp. The strongest peak of energy loss can lie far higher. Over 8 eV ε₁ often grazes zero, so the plasmon can be many eV wide, and another zero could have counted. Its energy hasn't been tested against measurement."], "structure": {"cell": {"a": 4.198, "c": 10.264}, "sites": [["Sr", "2a", 0, 0, 0], ["Rh", "2c", 0, 0.5, 0.25], ["Pd", "2d", 0, 0.5, 0.75], ["Si", "4e", 0, 0, 0.3705]], "relaxed_in": "r²SCAN", "starting_structure": "a calculated one from the Open Quantum Materials Database"}, "values": {"unscreened_plasma_energy_of_free_electrons_eV": 4.55, "least_unscreened_plasma_energy_over_polarisations_eV": 4.38, "polarisation_of_plasmon_and_onset": "none, as they are those of the mean ε", "lowest_plasmon_eV": 15.41, "interband_onset_eV": null, "reflectance_percent": {"450 nm": 32, "550 nm": 46, "633 nm": 54, "650 nm": 56}, "permittivity_at_633_nm": {"ε1": -4.3, "ε2": 9.8}, "dip_in_reflectance": {"wavelength_nm": 450, "reflectance_percent": 32}, "interband_ε2": {"0.5 eV": 71, "0.75 eV": 45, "1 eV": 26, "1.25 eV": 17, "1.5 eV": 13, "2 eV": 9.3, "3 eV": 8.6, "5 eV": 4.6}, "plasmonic_quality_−ε1/ε2_at_633_nm": 0.44, "colour_CIELAB": {"L*": 74, "a*": 0, "b*": 14, "C*": 14}, "sunlight_absorbed_by_an_opaque_piece_percent": 41, "daylight_through_a_10_nm_film_percent": 43, "width_of_hyperbolic_range_eV": 0.0, "absorption_of_a_small_sphere_in_water_um2_per_um3": {"400 to 700 nm": 26, "700 to 1350 nm": 7.2}, "mean_interband_ε2_from_800_to_2500_nm": 31}, "ground_state": {"method": "r²SCAN", "program": "dft", "energy_above_hull_meV_per_atom": 45, "magnetic_order": "none"}, "notes_on_the_results": {"notes": ["The free electrons' plasma energy is 4.55 eV (4.6 across c and 4.4 along c). The mean ε₁ first rises through zero at 2.65 eV, but with an ε₂ of 7.1 that is too damped to count as a plasmon. The lowest zero that is sharp, or has little loss, is the plasmon at 15.41 eV.", "Up to 8 eV, the mean ε₂ of the transitions between bands has local peaks of 9.2 at 3.5 eV and 6.3 at 5.5 eV. It is already over 1 at 0.3 eV, the lowest energy that is looked at, so no onset is given. A clear window, in which it stays under 1 just above the plasmon, is looked for only where the plasmon lies under 5 eV.", "At 633 nm, depending on the polarisation, it reflects 53% across c and 55% along c, a contrast of 2 points.", "Between 0.5 and 5 eV, a small sphere of it in water absorbs with its most prominent peak at 4.32 eV, where its cross-section for each volume is 74 μm² per μm³ and ε is −1.4 + 5.1i for the polarisation that absorbs most. The sphere's plasmon needs ε₁ near −3.5 and a small ε₂.", "From 5.63 eV to 6.26 eV, ε₁ is negative for one polarisation and positive for another, and that is the widest of several such stretches. But to count as hyperbolic it has to be larger in size than ε₂ in both, and no such range is 0.05 eV wide. Within that stretch it comes nearest at 6.00 eV, where ε is 1.9 + 5.1i across c and −0.71 + 6.0i along c."]}, "run_times": {"this_property": ["r²SCAN single point with independent-particle optics (5 atoms, 864 k-points, 71 bands, k·p interpolation between the k-points): 52 s on 4 vCPUs (AMD EPYC)."]}}